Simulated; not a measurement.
{"fragment": "CH3CH2C", "formula": "C3H5", "face": "D0₂₃-ZrAl₃(110)", "about": "Part of a network of reactions for the thermal atomic layer deposition of ZrAl3 on itself. The slab was cut from the crystal at rev-vdW-DF2's lattice (a = 4.007, c = 17.296 Å), and is 8.6 Å thick, with its lowest 57% of atoms held and Al outermost. In rev-vdW-DF2 it had the lowest surface energy of 26 endings of 5 low-index faces that aren't polar, each in its smallest cell, at chemical potentials midway between those of the film's equilibria with its two neighbouring solids. In rev-vdW-DF2's tests of this slab with Cl, CO and an adatom, a finer k-mesh than the energies' moved an energy of adsorption by up to 0.03 eV (1.9%), a wider cell (where the site was the same) by 0.01 eV (0.7%), and more held layers by 0.05 eV (3.6%), where the percentages are of those energies' mean size. The film is taken to be this form of the crystal, though it may grow in another, or be amorphous.", "method": "Plane-wave PAW DFT. rev-vdW-DF2 made the structures and vibrations, from starts that learned potentials proposed, and r²SCAN+rVV10, optB88-vdW and RPBE are single points on those structures. optB88-vdW is close kin to rev-vdW-DF2, so their agreement shows little, and RPBE has no dispersion, so it binds large fragments too weakly. A star marks what is adsorbed. Each fragment is alone in its cell on a clean face, where a film that grows is crowded and rough. Energies are electronic, with no zero-point energy unless they say so. The slab is Al66Zr18, with its lowest 48 atoms held, in a cell of 1.47 nm² by 25 Å, with a dipole correction. Its k-mesh is 2×2 shifted for structures and 3×3 shifted for energies, which are extrapolated from a Gaussian smearing of 0.2 eV. Each energy had a search for lower electronic states. rev-vdW-DF2's also tested for a magnet, and the other methods have spin only where it found one. Free molecules and solids were relaxed in rev-vdW-DF2 too, in cells and meshes of their own, and each method has one cutoff for them and the slab. Atoms count as bonded within 1.22 times the sum of their covalent radii plus 0.1 Å, and hollows of different stacking aren't told apart. Wavenumbers are with the slab held still, so by the reduced mass the stretch of a bond to one of its atoms is too low, by up to about half where that atom is much the lighter.", "search": "The learned potential PET-MAD relaxed 112 starts, which were made by docking it at random sites. It then tried 64 changes to the lowest. Another learned potential relaxed 144 more starts. DFT relaxed 5 of the proposed structures.", "known_errors": ["Against 9 binding energies of H, O and small molecules on Ru, Rh and Ir, derived from measurements, the mean absolute error was 0.33 eV (29% of the mean size) in rev-vdW-DF2, 0.49 (43%) in r²SCAN+rVV10, 0.33 (29%) in optB88-vdW and 0.29 (25%) in RPBE. In rev-vdW-DF2, all of them were too strong. RPBE's error is mostly that of NH₃ and two alkanes, which it binds too weakly or not at all. In rev-vdW-DF2, 7 differences between them of over 0.2 eV (0.61 on average) were 25% off, and 100% had the right sign. So rev-vdW-DF2 missed our pass mark (0.2 eV and 25%, with differences under 50% off and 85% right in sign). Trends between faces are barely tested. No measured case had a halogen, a precursor or a large ligand, or was on Mo or a compound.", "A random 75 early fragments were searched again, about three times as hard and from another seed. In rev-vdW-DF2 that found a state over 0.1 eV lower (3% of a mean formation energy) in 6 of them, by at most 0.8 eV. The larger ones among them had had about 50 to 65 starts on PET-MAD, where later ones have 112."], "first_starts_that_became_something_else_on_PET-MAD": {"CH3CCH* + H*": 1, "CH3CHCH*": 1}, "formation_energy_eV": {"reaction": "3 CH4(g) → CH3CH2C* + 3.5 H2(g)", "rev-vdW-DF2": 2.48, "r²SCAN+rVV10": 2.73, "optB88-vdW": 2.39, "RPBE": 3.35, "range": "0.96 eV, 35% of their mean size (0.34 eV without RPBE)", "signs": "agree"}, "in_rev-vdW-DF2": {"bonded": "C to 2 Al and 1 Zr", "bonds_to_the_slab_Å": {"C1–Al(s)": [1.92, 1.92], "C1–Zr(s)": [2.53]}, "own_bonds_Å": {"C1–C2": 1.55, "C2–H3": 1.11, "C2–H4": 1.11, "C2–C5": 1.53, "C5–H6": 1.1, "C5–H7": 1.1, "C5–H8": 1.1}, "bader_charge_e": -1.81, "bader_charges_e": {"C1": -1.8, "C2": 0.06, "H3": -0.03, "H4": -0.02, "C5": 0.03, "H6": -0.01, "H7": -0.02, "H8": -0.02}, "work_function_eV": {"clean": 4.21, "with_it": 4.17}, "d_band_centre_of_the_bonded_atoms_when_clean_eV": 1.24, "largest_move_of_a_slab_atom_Å": 0.33, "wavenumbers_cm-1": "18 59 120 160 262 273 462 674 785 854 1003 1037 1058 1230 1261 1353 1431 1433 1451 2869 2889 2919 2983 2997", "poses_and_their_eV_above_it_on_the_structures_mesh": [["C to 2 Al and 1 Zr", 0.0], ["C to 2 Al and 1 Zr", 0.24], ["C to 2 Al and 1 Zr", 0.3]], "structure_Å": "C1 0.00 0.00 0.65; C2 0.14 -0.14 2.18; H3 -0.08 -1.18 2.49; H4 1.19 0.04 2.48; C5 -0.77 0.81 2.97; H6 -0.64 0.67 4.06; H7 -0.55 1.86 2.73; H8 -1.83 0.64 2.72; Zr(s) 1.13 -1.11 -1.33; Al(s) 0.95 1.52 -0.04; Al(s) -1.51 -0.97 -0.04"}, "run_times": ["a search for a fragment's poses with the learned potential PET-MAD (92 atoms): 793 s on 16 vCPUs (Intel Xeon).", "relaxations with a learned potential, and not DFT (92 atoms): 31 s on one shared H100.", "rev-vdW-DF2 relaxation of a slab, 6 runs (84 to 92 atoms): 34 to 281 s each on 16 vCPUs (AMD EPYC, Intel Xeon).", "rev-vdW-DF2 single point on a slab, with a search for lower electronic states, 3 runs (84 to 92 atoms): 63 to 286 s each on 16 vCPUs (AMD EPYC, Intel Xeon).", "r²SCAN+rVV10 single point on a slab, with a search for lower electronic states, 2 runs (84 to 92 atoms): 99 to 225 s each on 16 vCPUs (AMD EPYC).", "optB88-vdW single point on a slab, with a search for lower electronic states, 2 runs (84 to 92 atoms): 34 to 56 s each on 16 vCPUs (AMD EPYC).", "RPBE single point on a slab, with a search for lower electronic states, 2 runs (84 to 92 atoms): 31 to 40 s each on 16 vCPUs (AMD EPYC, Intel Xeon).", "rev-vdW-DF2 force constants of an adsorbate by finite differences in the DFT code, 2 runs (92 atoms): 247 to 532 s each on 16 vCPUs (AMD EPYC, Intel Xeon)."]}